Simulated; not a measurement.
{"material": "amorphous SiO₂/largely crystalline HfO₂ with an oxide layer of 50% Tl and 50% Y", "family": "dipole layers between amorphous silica and largely crystalline hafnia", "design": {"dopant": "Y", "codopant": "Tl", "share": 50}, "added_cations_1e14_per_cm2": {"Tl": 3.63, "Y": 3.63}, "method": "Learned potentials made this structure. NEP89 quenched the two films, and PET-MAD relaxed them, and then, with every mass set to 25 u, melted the middle of the stack at 5000 K, held it at 3200 K for 4.5 ps, cooled it to 1400 K in 9 ps and then to 100 K, and relaxed it. r²SCAN at 500 eV (PAW, Γ point, dipole correction) then relaxed it for up to 12 steps, towards 0.12 eV/Å. Atoms tagged 0 stayed where the potentials put them, and those tagged 2 moved as one body. The undoped stacks' and crystalline oxides' values were calculated beforehand in the DFT code, with the same PAW files. A threshold shift is the vacuum step of a blank, which is the same stack with a layer of HfO₂, less this stack's.", "check_against_measurements": "This method missed its check: for six elements, differences between mean shifts were 0.32 V off, where 0.25 was allowed and predicting no change gives 0.44. That supports a large change's direction, and not its size. The other quantities are unchecked. No measured shift was compared for Tl. Measured with Y alone, in other stacks: −0.14 V for 0.1 nm of its oxide, and −0.22 V for 0.7 nm (Zheng et al., IEEE Transactions on Electron Devices, 2022).", "limits": "There is no silicon channel, gate metal or fixed charge, and the layer was put at the interface by hand. The potentials have no explicit long-range electrostatics. PET-MAD's energies favour large dipoles more than r²SCAN's do, so it probably exaggerates differences between layers. The slab's free faces can set its gap. The melt's height is fixed by an assumed volume for each oxide, which the added thickness mostly repeats.", "note": "This is one small glass. Its step scatters from glass to glass by 0.6 to 1.2 V, depending on the layer, so only the mean of many is a prediction. A state's shares are as the DFT code divides it among the atoms, and another division would give other shares.", "zero_of_the_shifts": "The blank only adds HfO₂ to HfO₂, which should shift nothing, yet its vacuum step lies 0.26 ± 0.05 V from that of the stack with no layer, for an unknown cause. So the zero of these shifts is unsure by about that much, and those from the blank were mostly more negative than the measured ones.", "threshold_shift_of_all_cells_V": {"mean": -0.823, "standard_error": 0.08, "cells": 124, "mean_from_the_stack_with_no_layer": -0.56}, "r2SCAN": {"vacuum_step_hafnia_less_silica_eV": 1.042, "slab_gap_eV": 3.179, "highest_filled_state_shares": {"O": 0.64, "Si": 0.0, "Hf": 0.02, "Y": 0.02, "Tl": 0.32}, "lowest_empty_state_shares": {"O": 0.72, "Si": 0.24, "Hf": 0.0, "Y": 0.01, "Tl": 0.03}, "threshold_shift_V": -2.737, "largest_force_left_eV_per_angstrom": 1.23, "dopants": {"Tl": {"effective_coordination_number": 3.89, "oxygen_bond_angstrom": 2.64, "share_of_its_oxygens_on_Si": 0.63, "share_of_its_oxygens_on_Hf": 0.42}, "Y": {"effective_coordination_number": 5.3, "oxygen_bond_angstrom": 2.25, "share_of_its_oxygens_on_Si": 0.28, "share_of_its_oxygens_on_Hf": 0.72}}, "Si_O_Si_bridges": 45, "oxygens_on_one_Si": 6, "O_O_bonds": 0}, "structure_from_the_learned_potentials": {"cell_angstrom": [10.5, 10.5, 29.0], "elements": "O O O O O Si Si O O O O O O O Si O O Si O O O Si Si Si Si O O Si O O O Si O Si O O O O O O O Si O O O Si O Si O O Si Si O O Si O Si O O Si Si O O O Si O Si O O Si O Si O O O O Hf Hf O Hf Hf O O O O O O O O Hf O O Hf Hf O Hf O Hf Hf O O O Hf O Hf Hf O Hf O Hf O O O O Hf O Hf Hf O Hf O Hf O Hf O O O O O O O O O O O O O O O Hf Hf Hf O O Y O Tl Y O Tl Tl O Y Y O O Tl O O O", "tags": "0001000011000001111000010111010011111001001001101011111011010011100111102112122122111112222121222111112112221121221212221112111222121122212121121111111111111111", "positions_angstrom": [[8.595, 2.858, 5.09], [7.49, 2.323, 7.4], [4.572, 2.184, 7.684], [4.928, 6.604, 11.598], [8.938, 7.068, 8.341], [7.246, 3.088, 5.991], [4.482, 1.883, 6.095], [7.182, 4.684, 6.273], [8.158, 3.016, 11.466], [3.931, 0.423, 9.576], [0.291, 10.341, 7.754], [3.583, 8.041, 5.638], [9.866, 8.601, 6.048], [5.073, 6.066, 6.202], [10.054, 2.414, 5.692], [10.232, 4.738, 11.483], [2.217, 5.894, 11.864], [4.768, 1.754, 9.255], [4.043, 2.704, 10.362], [5.875, 2.416, 5.411], [7.478, 7.368, 6.24], [3.532, 6.531, 6.242], [8.811, 2.454, 8.322], [5.696, 7.983, 11.106], [6.568, 6.095, 6.776], [9.012, 3.776, 9.201], [2.052, 9.003, 10.167], [4.337, 2.717, 11.96], [2.935, 6.519, 7.762], [3.52, 5.138, 9.795], [10.207, 0.818, 5.354], [3.209, 9.513, 6.225], [7.996, 5.624, 10.545], [0.661, 8.933, 11.02], [0.786, 9.891, 12.277], [3.751, 1.707, 15.391], [9.016, 1.158, 9.258], [2.65, 5.409, 5.428], [6.499, 6.269, 8.397], [6.33, 1.706, 9.796], [4.184, 0.282, 5.85], [2.167, 3.931, 5.969], [1.01, 5.716, 9.486], [8.343, 9.506, 7.867], [10.048, 2.59, 7.302], [7.703, 6.713, 9.383], [5.85, 2.28, 12.276], [9.527, 10.202, 8.764], [0.221, 7.406, 11.396], [0.786, 3.398, 5.266], [3.73, 5.516, 11.365], [2.693, 1.281, 14.221], [9.943, 9.397, 10.06], [4.608, 8.576, 10.073], [0.789, 5.941, 11.086], [2.064, 4.099, 7.604], [3.413, 9.415, 9.404], [4.117, 4.27, 12.344], [1.741, 9.798, 5.63], [8.852, 4.275, 10.719], [8.673, 8.107, 7.072], [3.147, 9.31, 7.828], [2.49, 10.21, 14.733], [6.19, 8.805, 12.423], [7.362, 9.873, 13.003], [3.262, 2.797, 5.564], [2.335, 5.307, 8.674], [7.08, 7.909, 10.257], [7.712, 0.399, 11.726], [7.049, 1.805, 11.286], [8.67, 9.231, 13.724], [0.245, 10.005, 6.164], [3.752, 2.786, 23.844], [4.809, 2.765, 20.185], [4.711, 4.567, 18.27], [1.311, 2.785, 23.904], [8.628, 1.049, 19.781], [2.46, 4.535, 23.478], [8.96, 8.034, 21.89], [0.652, 9.852, 18.309], [10.372, 6.284, 22.38], [9.001, 9.79, 23.84], [2.3, 6.503, 19.374], [1.967, 4.388, 18.08], [10.177, 7.991, 18.38], [4.833, 9.879, 20.249], [4.561, 0.95, 18.161], [9.0, 2.789, 23.842], [6.559, 2.787, 23.897], [2.459, 1.035, 23.477], [6.24, 1.037, 22.079], [7.112, 6.581, 16.122], [7.706, 4.536, 23.471], [3.399, 4.659, 19.721], [1.31, 9.783, 23.903], [10.373, 2.786, 22.374], [8.963, 1.043, 21.886], [3.316, 10.381, 16.679], [3.38, 1.044, 19.82], [7.516, 9.844, 20.056], [7.127, 1.049, 18.023], [5.964, 3.146, 16.471], [2.459, 8.034, 23.48], [7.64, 6.384, 19.914], [0.596, 6.005, 18.223], [5.122, 6.287, 22.37], [6.236, 4.537, 22.08], [7.707, 8.036, 23.472], [6.648, 0.308, 14.062], [6.086, 2.931, 18.509], [3.712, 1.037, 21.892], [2.325, 8.911, 17.481], [6.56, 6.287, 23.895], [3.753, 9.789, 23.849], [8.716, 8.104, 19.805], [3.711, 8.041, 21.893], [3.462, 8.089, 19.771], [7.709, 1.037, 23.469], [0.988, 1.036, 22.088], [10.375, 9.784, 22.373], [10.152, 6.125, 20.151], [8.664, 4.546, 19.81], [2.275, 2.762, 20.012], [5.122, 2.786, 22.371], [9.962, 4.288, 18.236], [10.321, 9.685, 16.348], [10.1, 2.779, 20.284], [0.986, 4.537, 22.092], [1.312, 6.284, 23.91], [3.755, 6.287, 23.846], [10.067, 9.828, 20.186], [6.56, 9.788, 23.898], [4.85, 8.113, 18.372], [10.351, 6.324, 16.416], [8.957, 4.543, 21.887], [3.708, 4.541, 21.89], [9.001, 6.286, 23.851], [7.553, 2.749, 20.021], [0.988, 8.031, 22.091], [6.058, 9.796, 18.565], [5.121, 9.788, 22.374], [0.806, 2.739, 18.636], [9.998, 1.13, 18.291], [6.238, 8.038, 22.081], [0.14, 10.266, 14.331], [5.229, 9.771, 16.444], [8.328, 4.422, 15.806], [8.922, 7.896, 16.327], [3.354, 1.7, 12.759], [3.831, 4.313, 15.9], [0.899, 1.849, 11.461], [2.255, 9.808, 19.871], [6.212, 6.356, 18.24], [6.078, 1.191, 15.816], [7.366, 4.464, 18.243], [7.542, 8.382, 18.059], [5.225, 7.573, 14.961], [4.694, 6.286, 20.285], [2.004, 1.078, 17.9], [1.152, 1.764, 14.104]]}, "structure_after_r2SCAN": {"cell_angstrom": [10.5, 10.5, 29.0], "elements": "O O O O O Si Si O O O O O O O Si O O Si O O O Si Si Si Si O O Si O O O Si O Si O O O O O O O Si O O O Si O Si O O Si Si O O Si O Si O O Si Si O O O Si O Si O O Si O Si O O O O Hf Hf O Hf Hf O O O O O O O O Hf O O Hf Hf O Hf O Hf Hf O O O Hf O Hf Hf O Hf O Hf O O O O Hf O Hf Hf O Hf O Hf O Hf O O O O O O O O O O O O O O O Hf Hf Hf O O Y O Tl Y O Tl Tl O Y Y O O Tl O O O", "tags": "0001000011000001111000010111010011111001001001101011111011010011100111102112122122111112222121222111112112221121221212221112111222121122212121121111111111111111", "positions_angstrom": [[8.595, 2.858, 5.09], [7.49, 2.323, 7.4], [4.572, 2.184, 7.684], [4.834, 6.795, 11.557], [8.938, 7.068, 8.341], [7.246, 3.088, 5.991], [4.482, 1.883, 6.095], [7.182, 4.684, 6.273], [7.904, 3.179, 11.491], [3.723, 0.516, 9.599], [0.291, 10.341, 7.754], [3.583, 8.041, 5.638], [9.866, 8.601, 6.048], [5.073, 6.066, 6.202], [10.054, 2.414, 5.692], [10.22, 4.668, 11.445], [2.168, 5.905, 11.842], [4.666, 1.791, 9.28], [3.985, 2.82, 10.33], [5.875, 2.416, 5.411], [7.478, 7.368, 6.24], [3.532, 6.531, 6.242], [8.811, 2.454, 8.322], [5.643, 8.118, 11.037], [6.568, 6.095, 6.776], [8.927, 3.76, 9.222], [2.034, 8.886, 10.152], [4.175, 2.872, 11.941], [2.935, 6.519, 7.762], [3.523, 5.21, 9.787], [10.207, 0.818, 5.354], [3.209, 9.513, 6.225], [8.021, 5.7, 10.555], [0.636, 8.866, 11.023], [0.788, 9.833, 12.249], [2.309, 2.958, 15.105], [8.97, 1.144, 9.251], [2.65, 5.409, 5.428], [6.499, 6.269, 8.397], [6.214, 1.702, 9.86], [4.184, 0.282, 5.85], [2.167, 3.931, 5.969], [0.986, 5.676, 9.457], [8.343, 9.506, 7.867], [10.048, 2.59, 7.302], [7.69, 6.76, 9.394], [5.612, 2.221, 12.375], [9.527, 10.202, 8.764], [0.125, 7.346, 11.322], [0.786, 3.398, 5.266], [3.704, 5.652, 11.342], [1.825, 2.04, 13.846], [9.937, 9.403, 10.054], [4.652, 8.703, 9.927], [0.742, 5.895, 11.059], [2.064, 4.099, 7.604], [3.348, 9.449, 9.4], [4.226, 4.449, 12.305], [1.741, 9.798, 5.63], [8.793, 4.307, 10.73], [8.673, 8.107, 7.072], [3.147, 9.31, 7.828], [1.778, 11.064, 14.587], [5.959, 9.069, 12.301], [7.129, 9.967, 13.058], [3.262, 2.797, 5.564], [2.335, 5.307, 8.674], [7.064, 7.959, 10.27], [7.608, 0.609, 11.929], [6.875, 1.922, 11.362], [8.454, 9.21, 13.541], [0.245, 10.005, 6.164], [2.555, 3.982, 23.51], [3.63, 4.027, 19.849], [3.604, 5.667, 17.826], [0.113, 3.981, 23.57], [7.532, 2.207, 19.445], [1.262, 5.73, 23.145], [7.763, 9.23, 21.556], [-0.39, 11.046, 18.006], [9.174, 7.48, 22.046], [7.803, 10.986, 23.506], [1.182, 7.725, 19.008], [0.849, 5.572, 17.771], [9.138, 9.195, 18.054], [3.66, 11.023, 19.926], [3.55, 2.179, 18.029], [7.803, 3.985, 23.509], [5.361, 3.983, 23.563], [1.262, 2.23, 23.144], [5.042, 2.233, 21.745], [6.05, 7.712, 15.805], [6.508, 5.732, 23.137], [2.307, 5.841, 19.36], [0.113, 10.979, 23.569], [9.176, 3.982, 22.04], [7.765, 2.239, 21.552], [2.401, 11.825, 16.488], [2.208, 2.277, 19.558], [6.387, 11.007, 19.787], [6.2, 2.098, 17.668], [4.92, 3.865, 16.027], [1.262, 9.229, 23.146], [6.492, 7.531, 19.531], [-0.523, 7.18, 17.934], [3.924, 7.483, 22.036], [5.038, 5.733, 21.746], [6.509, 9.232, 23.138], [6.541, 0.166, 14.397], [4.916, 4.039, 18.116], [2.515, 2.233, 21.558], [1.445, 10.261, 17.313], [5.362, 7.483, 23.562], [2.555, 10.985, 23.516], [7.633, 9.246, 19.458], [2.514, 9.236, 21.559], [2.322, 9.34, 19.363], [6.512, 2.233, 23.136], [-0.21, 2.232, 21.754], [9.178, 10.98, 22.039], [8.966, 7.341, 19.82], [7.465, 5.686, 19.457], [1.095, 3.992, 19.772], [3.924, 3.982, 22.037], [8.816, 5.477, 17.925], [9.418, 10.835, 15.987], [8.899, 3.963, 19.952], [-0.212, 5.733, 21.759], [0.115, 7.48, 23.577], [2.558, 7.483, 23.513], [8.921, 11.019, 19.841], [5.363, 10.983, 23.564], [3.79, 9.305, 17.998], [9.304, 7.477, 16.104], [7.76, 5.738, 21.554], [2.511, 5.736, 21.556], [7.803, 7.482, 23.518], [6.361, 3.867, 19.625], [-0.21, 9.227, 21.757], [4.99, 10.939, 18.315], [3.924, 10.983, 22.04], [-0.312, 3.955, 18.357], [8.944, 2.31, 17.961], [5.04, 9.234, 21.747], [-0.349, 10.629, 14.005], [4.321, 11.191, 16.151], [7.285, 5.645, 15.515], [7.859, 9.057, 15.975], [2.985, 2.043, 12.654], [3.077, 5.337, 15.359], [0.913, 1.704, 10.837], [1.075, 11.043, 19.653], [5.086, 7.499, 17.882], [5.917, 2.018, 15.553], [6.21, 5.57, 17.83], [6.478, 9.56, 17.73], [4.186, 8.938, 14.771], [3.557, 7.451, 19.898], [0.972, 2.362, 17.684], [0.362, 2.17, 13.174]]}, "run_times": ["melt and quench of 2 cells with the learned potential PET-MAD, 64 runs (160 atoms): 2,143 to 5,660 s each on 4 vCPUs (AMD EPYC, Intel Xeon).", "r²SCAN relaxation, 124 runs (160 atoms): 97 to 1,588 s each on 16 vCPUs (AMD EPYC, Intel Xeon).", "HSE06 single point, 4 runs (160 atoms): 531 to 1,010 s each on 16 vCPUs (AMD EPYC, Intel Xeon)."]}